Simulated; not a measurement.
{"formula": "Rb2TiSi3O9", "space_group": "P6_3/m", "property": "Bader charges", "method": {"name": "r²SCAN, with Bader's analysis of the density", "program": "our DFT code", "known_error": "In our tests on over 100 crystals, our DFT code's and VASP's mean charges of an element differed by 0.01 e in the median, and by about 0.3 e at most, in perchlorates, where our DFT code's match a calculation with all the electrons."}, "notes": ["Sites are numbered by element in the order of the structure's list, and are given only where an element's atoms differ by 0.05 e or more.", "A Bader charge is not an oxidation state: in a salt it's usually smaller, and in an alloy it also counts how the atoms share the space.", "Our own script averages the atoms' charges, and gives any maximum of the density on a bond between two like atoms of a non-metal or metalloid to those atoms.", "The remaining notes are on the crystal's structure and ground state.", "In a wide-gap oxide of Ti, V, Nb, Ta, Mo or W, the gap in r²SCAN is typically 0 to 15% below the measured edge of absorption, by our tests."], "values": {"mean_charges_e": {"Rb": 0.88, "Ti": 2.47, "Si": 3.32, "O": -1.58}, "charges_of_unlike_sites_e": {"O1": -1.7, "O2": -1.52}, "mean_basin_volumes_Å3": {"Rb": 24.7, "Ti": 6.7, "Si": 2.8, "O": 15.7}}, "structure": {"cell": {"a": 6.905, "c": 9.99}, "sites": [["Rb", "4f", "1/3", "2/3", 0.0586], ["Ti", "2b", 0, 0, 0], ["Si", "6h", 0.3783, 0.1371, 0.25], ["O", "6h", 0.4962, 0.4117, 0.25], ["O", "12i", 0.0344, 0.788, 0.613]], "relaxed_in": "r²SCAN", "starting_structure": "a measured one from the Crystallography Open Database"}, "ground_state": {"method": "r²SCAN", "program": "our DFT code", "energy_above_hull_meV_per_atom": 0, "magnetic_order": "none"}, "run_times": {"this_property": ["Our DFT code, r²SCAN single point with Bader charges (30 atoms, 144 k-points): 15 s on 16 vCPUs (AMD EPYC)."]}}